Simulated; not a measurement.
{"film": "amorphous In–Zn oxide (In:Zn = 1:1)", "defect": "one F in place of an O", "series": "F atoms in place of O in amorphous In–Zn oxide (In:Zn = 1:1), from site to site", "method": "Plane-wave PAW DFT in our DFT code, at the one k-point (¼, ¼, ¼) and at the film's own fixed lattice. r²SCAN found the structures, with the middle of a smooth cutoff at 330 eV in the searches and then at 540 eV. HSE06, DD-PBE0 and HISS are single points at those structures, at 510 eV. DD-PBE0 has 1/ε∞ = 0.248 of exact exchange, by the film's calculated ε∞, and HISS is a double range-separated hybrid. An even number of electrons was relaxed without spin, and then tested for a lower magnetic state in r²SCAN, but not in the hybrids. \"HSE06, relaxed\" is no single point, but has each structure converged again in HSE06. At each charge DFT relaxed starting structures about the site. Where a first round of those gave a form of the wanted sort, with an even number of electrons, a learned potential proposed more. The lowest form of that sort was taken, which needn't be the lowest in the cell. Where hops were searched, it then settled, step by step, into any lower minimum that it reaches with its charge kept, either over less than 0.2 eV or, if that minimum is no hop away, by a way no higher than its lowest hop. The film wasn't annealed about it. At +1 it's the ion F⁻ at the chosen O's site, or within 2.5 Å of it. At −1, r²SCAN searched for a form that traps two further electrons on metals, of which one lies within 4.2 Å of that site or of the ion. Where there is none, or the level (+1/−1) lies over the conduction edge, it's a shallow donor as far as this search shows, and any such trap is at most metastable. Its starts had the ion at or beside its site, so that form and level are for an ion that has had no time to diffuse away. Parting into a neutral vacancy and a distant ion is often lower, and is estimated apart, where both were calculated. That adds the vacancy's formation energy to that of the added ion that is its cell's lowest in r²SCAN, with no interaction or barrier. Charge 0 wasn't searched, since all three traps of one electron that we tested gave it to the band in a larger cell. A formation energy has the Fermi level at the same method's conduction edge, counts F from ½F₂ and O from ½O₂ at rest, and has Kumagai and Oba's correction for a charge's images. A level (q/q′) is the Fermi level at which those charges' lowest forms tie. Unless they say otherwise, levels are counted from the same method's conduction edge in the perfect cell, with its atoms at rest, so a positive one is in the band. The valence edge is that cell's highest filled level, and a level under it means that the holes would rather be in the band. Two charges' forms may lie at different places, and what is calculated from both then includes the energy of that move. The edges are from a 2×2×2 mesh through Γ. Electrons that spread over more than a quarter of the atoms are the band's, and give no value. Atoms' charges and spins, lengths and harmonic wavenumbers are r²SCAN's, the last with all but the defect's own atoms held. A free energy adds the ideal gases, those atoms' modes and an O₂'s spin states, less the chosen O's three modes for each O of the film that those atoms include or replace, and no other change in the film's vibrations or edges. To see whether the glass itself had relaxed, each of r²SCAN's forms was undone and relaxed, which can miss a gain. A form one hop away wasn't, and may include one. It's the end of a hop that was recorded, and others may end lower. In, Ga and Zn count as bonded to O, F or N within 2.65, 2.35 and 2.5 Å, and to Cl within 0.35 more. Two anions are bonded within 2.1 Å, or 2.3 with Cl. A metal's count of O leaves out an added O₂. Its bond to O is broken or made if it passes that length by 0.15 Å on both sides. Coordinates are in Å from the middle of the defect's anions, or from the O that has most of a lone hole, as are a form's distances to the chosen site and to other forms. The film's change leaves out any atom that is added or taken out, with its bonds.", "film's_making": "The film is modelled by 7 cubic, periodic and stoichiometric cells of 162 atoms, with no surface and no hydrogen of their own. A learned potential cooled each from a melt, at 10 K/ps from 1,900 to 700 K, at no pressure. 5 more of this film's cells were dropped for beginning to crystallise. r²SCAN relaxed the cells to zero pressure, though a cube keeps a shear stress of about 1 GPa, and aged them: it put a vacancy (neutral, and +2) or a proton at each O, or a hydride beside each metal atom, relaxed, undid that and relaxed again, and kept any form that was over 0.04 eV lower with no O–O or metal–metal bond. A wider search can still find lower ones. A sputtered or ALD film isn't made so, and its structure may differ.", "known_errors": "At 30 sites of ten such defects in three compositions, r²SCAN's search was repeated with up to twice the starts and other random shakes. Of their 55 forms, 51 kept their energy within 0.05 eV. The other four differed by 0.3 to 0.5 eV (20 to 35% of r²SCAN's mean gap), two each way, so a search can miss a lower form. The two that fell were among the five traps beside F or Cl, so the level (+1/−1) may well be too high, there by 0.15 eV. In cells four times as large, relaxed again in r²SCAN at the lower cutoff and with no new search, 55 formation energies moved by 0.13 eV, and 39 levels by 0.12 (root mean squares; both about 9% of that gap). Those of charged added O, of two holes and of two trapped electrons moved by up to 0.5. At the same structures, 16 r²SCAN levels differed in VASP by 0.04 eV, and 47 formation energies by 0.08 (root mean squares; 3 and 6% of that gap). From each method's conduction edge, 27 two-electron levels of added O, and of N, F or Cl in an O's place, lay on average 0.60 eV higher in r²SCAN than in the RPA with G₀W₀'s edge, and 0.42 higher in HSE06 (20 and 14% of G₀W₀'s gap). DD-PBE0's and HISS's differed from the RPA's by 2 and 4% of it (root mean squares).", "lab_check": "No energy or level of this defect in an amorphous film was compared with a measurement, so those and their trends with composition are unchecked. In crystals, the enthalpies of making ZnF₂ and GaF₃ from their metals' oxides and F₂, with O₂ given off, were compared with measured ones, at 298 K and with r²SCAN's harmonic modes. HSE06's were 2.5% off (0.05 eV for each F; a root mean square), within our bar of 0.2 eV, r²SCAN's and DD-PBE0's 3%, and HISS's 6%. In crystalline In₂O₃ and ZnO, r²SCAN's search found no form that traps further electrons. That agrees with measured films of In₂O₃ and (Mg,Zn)O, in which F is a shallow donor, though most of their F gives no carrier. HSE06's gap of amorphous InGaZnO₄ is 21% under measured ones, and DD-PBE0's and HISS's are 8 to 9% over.", "cell": {"atoms": "In36 Zn36 O90", "side_Å": 12.78, "film's_density_g/cm³": 6.32}, "site": "cell 6, site 148 (In2Zn2), an O that was chosen at random, apart from its cell's others", "that_O_in_the_perfect_film": {"its_metals_(and_how_many_O_each_has)": "Zn at 1.95 Å (4 O), In at 2.07 Å (5 O), Zn at 2.08 Å (4 O), In at 2.14 Å (6 O)", "Bader_charge_e": -1.28, "electron's_potential_energy_over_the_mean_at_O_eV": -0.32, "atoms_within_3.5_Å_of_it_xyz": "O 0.00 0.00 0.00; Zn -1.63 0.68 -0.81; In 1.52 1.40 -0.12; Zn -0.04 -0.80 1.92; In 0.32 -1.78 -1.15; O -0.21 -2.54 0.95; O 1.54 1.19 2.11; O 2.48 -1.35 -1.06; O -3.02 -0.23 0.25; O -1.69 2.53 0.36; Zn -2.18 -2.10 0.56; O -1.86 -2.11 -1.41; O -1.47 0.34 2.78; O -1.59 1.34 -2.57; O 0.49 -1.03 -3.11; O 1.55 2.05 -2.15"}, "cell's_gap_eV": {"r²SCAN": 0.87, "HSE06": 1.94, "DD-PBE0": 2.61, "HISS": 2.83, "HSE06, relaxed": 2.01}, "calculated_static_permittivity_in_the_correction": 14.6, "charges": [{"charge": "+1", "starting_structures": "26", "it_is": "a fluoride ion", "its_anions": [{"atom": "F", "its_metals_(and_how_many_O_each_has)": "Zn at 2.10 Å (3 O), In at 2.15 Å (4 O), In at 2.19 Å (5 O)", "Bader_charge_e": -0.8}], "from_the_chosen_site_Å": 0.41, "film's_change": {"furthest_move": "Zn by 0.88 Å", "move_over_0.5_Å": "1 Zn and 1 O", "bonds_broken": "1 In–O and 1 Zn–O", "bonds_made": "1 In–O and 1 Zn–O"}, "atoms_within_3.5_Å_xyz": "F 0.00 0.00 0.00; Zn -1.91 -0.10 -0.88; In 1.66 1.33 0.29; In 0.51 -1.96 -0.82; Zn 0.16 -0.99 2.46; O 1.43 0.65 2.30; O -0.01 -2.53 1.27; O -1.34 2.42 0.82; O -1.69 -2.15 -1.04; O -1.69 1.32 -2.07; O 0.56 -1.10 -2.72; O -2.87 -0.47 0.69; O 2.60 -1.47 -0.70; O 1.66 1.92 -1.74; Zn -2.00 -2.32 1.02; O -1.29 0.17 3.18; In 0.57 0.95 -3.25", "its_own_atoms'_wavenumbers_cm⁻¹": [398, 310, 200], "formation_energy_eV": {"r²SCAN": -1.35, "HSE06": -1.15, "DD-PBE0": -0.85, "HISS": -0.81, "HSE06, relaxed": -1.12}, "of_which_the_images'_correction_in_r²SCAN_eV": 0.09, "to_add_for_a_free_energy_eV": {"against": "1 bar of F₂ and 0.2 bar of O₂"}}, {"charge": "−1", "starting_structures": "47, of which 37 shared their charge with a band, or had no bond to hold it", "it_is": "a fluoride ion, with two electrons trapped near it", "its_anions": [{"atom": "F", "its_metals_(and_how_many_O_each_has)": "In at 2.15 Å (3 O), In at 2.20 Å (5 O)", "Bader_charge_e": -0.8}], "trapped_electrons": {"of_the_highest_filled_level": "In with 3 O has 20% (and gains 0.69 e), In with 5 O has 8% (and gains 0.30 e), Zn with 3 O has 7% (and gains 0.18 e)", "closest_of_those_metals": "In–Zn at 2.78 Å, against 3.16 in the perfect film"}, "from_the_chosen_site_Å": 3.01, "film's_change": {"furthest_move": "O by 1.31 Å", "move_over_0.5_Å": "5 O, 3 In and 5 Zn", "bonds_broken": "3 In–O and 6 Zn–O", "bonds_made": "5 In–O and 4 Zn–O"}, "atoms_within_3.5_Å_xyz": "F 0.00 0.00 0.00; In 0.30 -0.80 1.98; In 0.91 -0.97 -1.75; O 2.24 0.58 -0.95; O -2.39 -0.81 0.08; Zn -0.74 1.95 -1.43; Zn 1.80 1.78 0.58; O 0.07 0.73 -2.66; O 1.32 1.01 2.26; O -1.77 2.40 0.10; O -1.49 0.29 2.59; O 0.75 -2.92 -0.91; Zn -1.90 -2.32 1.00; O 1.00 2.95 -0.84; In -2.98 1.02 0.94; Zn 1.72 1.86 -2.34", "its_own_atoms'_wavenumbers_cm⁻¹": [392, 281, 196], "trapped_electrons'_Kohn–Sham_level_from_the_conduction_edge_eV": {"r²SCAN": -0.4, "HSE06": -1.03, "DD-PBE0": -1.67, "HISS": -1.57, "HSE06, relaxed": -1.07}, "formation_energy_eV": {"r²SCAN": 1.77, "HSE06": 1.62, "DD-PBE0": 1.33, "HISS": 1.41, "HSE06, relaxed": 1.61}, "of_which_the_images'_correction_in_r²SCAN_eV": 0.06, "to_add_for_a_free_energy_eV": {"against": "1 bar of F₂ and 0.2 bar of O₂"}}], "between_the_charges'_forms_in_r²SCAN_Å": {"+1 and −1": 2.7}, "levels_from_the_conduction_edge_eV": {"(+1/−1)": {"r²SCAN": 1.56, "HSE06": 1.39, "DD-PBE0": 1.09, "HISS": 1.11, "HSE06, relaxed": 1.37}}, "stablest_of_these_charges_at_the_conduction_edge,_before_any_hop": {"r²SCAN": "+1", "HSE06": "+1", "DD-PBE0": "+1", "HISS": "+1", "HSE06, relaxed": "+1"}, "those_methods_agree_on_it": true, "formation_energy_of_this_site's_bare_vacancy,_before_any_settling_elsewhere,_by_charge_eV": {"+2": {"r²SCAN": 3.14, "HSE06": 3.38, "DD-PBE0": 3.99, "HISS": 4.58, "HSE06, relaxed": 3.43}, "0": {"r²SCAN": 3.49, "HSE06": 3.25, "DD-PBE0": 3.27, "HISS": 3.71, "HSE06, relaxed": 3.25}}, "energy_of_filling_it_from_½F₂,_with_electrons_at_the_conduction_edge_eV": {"from charge 0 to +1": {"r²SCAN": -4.83, "HSE06": -4.4, "DD-PBE0": -4.12, "HISS": -4.52, "HSE06, relaxed": -4.38}, "from charge +2 to +1": {"r²SCAN": -4.48, "HSE06": -4.53, "DD-PBE0": -4.84, "HISS": -5.39, "HSE06, relaxed": -4.56}}, "if_it_parts_into_that_vacancy_and_a_distant_ion": {"added_ions_compared_in_this_cell": 2, "formation_energy_of_the_lowest_at_−1_eV": {"r²SCAN": -3.24, "HSE06": -3.19, "DD-PBE0": -3.5, "HISS": -3.88, "HSE06, relaxed": -3.22}, "its_sum_with_the_neutral_vacancy's_eV": {"r²SCAN": 0.25, "HSE06": 0.06, "DD-PBE0": -0.24, "HISS": -0.16, "HSE06, relaxed": 0.03}, "that_sum_over_the_searched_form_at_−1_eV": {"r²SCAN": -1.52, "HSE06": -1.56, "DD-PBE0": -1.56, "HISS": -1.58, "HSE06, relaxed": -1.58}, "level_(+1/−1)_with_that_sum,_from_the_conduction_edge_eV": {"r²SCAN": 0.8, "HSE06": 0.61, "DD-PBE0": 0.31, "HISS": 0.32, "HSE06, relaxed": 0.58}}, "notes": ["At charge −1, in r²SCAN, the highest filled level lies within 0.55 eV of the conduction edge, so in a larger cell the band may take its electrons.", "At charge −1 the ion lies 3.0 Å from its site, so that form may be better seen as an added ion near a neutral vacancy.", "In r²SCAN, HSE06, DD-PBE0, HISS and relaxed HSE06 it's a shallow donor here, unless the ion can leave its site behind, and this form at −1 is at most metastable."], "note_on_the_runs": "A run of rough relaxations has up to four, with the time of all and the steps of the longest.", "run_times": ["rough r²SCAN relaxations of a search, in our DFT code, 30 runs (162 atoms): 79 to 1,356 s each on 4 vCPUs (AMD EPYC, Intel Xeon).", "relaxations with a learned potential, and not DFT (162 atoms): 6 s on one shared H100.", "r²SCAN relaxation and single point, in our DFT code, 5 runs (162 atoms): 174 to 373 s each on 8 vCPUs (AMD EPYC, Intel Xeon).", "single points in HSE06, DD-PBE0, HISS, with the search for lower states, in our DFT code, 2 runs (162 atoms): 40 to 42 s each on one H100.", "HSE06 relaxation and single point, in our DFT code, 2 runs (162 atoms): 23 s each on one H100.", "r²SCAN force constants by finite differences, in our DFT code, 3 runs (162 atoms): 177 to 199 s each on 8 vCPUs (AMD EPYC, Intel Xeon).", "the molecule F₂ in each method, with its modes, in our DFT code (2 atoms): 193 s on 8 vCPUs (Intel Xeon).", "the molecule O₂ in each method, in our DFT code (2 atoms): 44 s on one H200.", "rough r²SCAN relaxations of a search, in our DFT code (162 atoms): 49 s on 8 vCPUs (AMD EPYC).", "single points in HSE06, DD-PBE0, HISS, with the search for lower states, in our DFT code (162 atoms): 38 s on one H200.", "HSE06 relaxation and single point, in our DFT code (162 atoms): 18 s on one H200.", "single points in r²SCAN, HSE06, DD-PBE0, HISS, with the search for lower states, in our DFT code (162 atoms): 113 s on one H200.", "single points in HSE06, with the search for lower states, in our DFT code (162 atoms): 34 s on one H200."]}